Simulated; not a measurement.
{"series": "Ir adatoms on faces of Co", "what_changes": "the face", "about": "These values are gathered from the members' own records, and the series may have further members that aren't given here. A pair of members is compared in the methods that have both. The methods disagree on it if two put it in opposite orders, each by more than any stated margin, and it's otherwise too close to tell if one is within that margin. Signs are counted likewise. A percentage is null where the mean size is within the margin. Agreement between methods doesn't show that they're right.", "quantities": [{"quantity": "barrier for hopping, in the easiest direction, in eV", "methods_and_checks": ["Plane-wave PAW in the DFT code. Sites and paths were searched on a learned potential that was corrected to each member's first method, and were converged in every semilocal one, while any hybrid's values are single points. A barrier for hopping is the highest saddle on the lowest route that was found from the adatom's lowest site to a copy of it, less that site's energy. On flat faces, mostly of metals, r²SCAN+rVV10's barriers have a median error of 26% against 87 measurements, which misses our mark of 20%."], "members": [{"member": "Co(0001)", "RPBE": 0.149, "r²SCAN+rVV10": 0.055}, {"member": "Co(10-10)", "note": "Its own record lists a doubt.", "RPBE": 0.084, "r²SCAN+rVV10": 0.139}, {"member": "fcc Co(100)", "note": "Its own record lists a doubt.", "RPBE": 1.004, "r²SCAN+rVV10": 1.022}, {"member": "fcc Co(111)", "RPBE": 0.154, "r²SCAN+rVV10": 0.03}], "agreement": {"margin": 0.02, "r²SCAN+rVV10 against RPBE": {"on_each_member's_sign": {"agree": 4, "disagree": 0}, "on_each_pair's_order": {"agree": 3, "disagree": 2, "too_close_to_tell": 1}, "mean_difference": -0.0362, "mean_absolute_difference_as_percent_of_the_mean_size": 20.9, "mean_absolute_difference_in_changes_between_members_as_percent_of_their_mean_size": 23.5}}}, {"quantity": "adsorption energy, in eV", "methods_and_checks": ["Plane-wave PAW in the DFT code. Sites and paths were searched on a learned potential that was corrected to each member's first method, and were converged in every semilocal one, while any hybrid's values are single points. An adsorption energy is from the clean slab and the free atom, and is negative where the atom binds. Against 26 measured adsorption energies of metal atoms, nearly all on metals, r²SCAN+rVV10's median error is 26% (0.53 eV; always guessing the measured median gives 15%), and it binds too strongly in 21. That misses our mark of 10%."], "members": [{"member": "Co(0001)", "RPBE": -4.974, "r²SCAN+rVV10": -5.848}, {"member": "Co(10-10)", "note": "Its own record lists a doubt.", "RPBE": -5.438, "r²SCAN+rVV10": -6.437}, {"member": "fcc Co(100)", "note": "Its own record lists a doubt.", "RPBE": -5.591, "r²SCAN+rVV10": -6.13}, {"member": "fcc Co(111)", "RPBE": -5.087, "r²SCAN+rVV10": -6.053}], "agreement": {"margin": 0.02, "r²SCAN+rVV10 against RPBE": {"on_each_member's_sign": {"agree": 4, "disagree": 0}, "on_each_pair's_order": {"agree": 5, "disagree": 1}, "mean_difference": -0.845, "mean_absolute_difference_as_percent_of_the_mean_size": 16.0, "mean_absolute_difference_in_changes_between_members_as_percent_of_their_mean_size": 66.8}}}]}